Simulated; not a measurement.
{"formula": "MnFe4Pt15", "space_group": "P4/mmm", "property": "relaxed structure and formation energy", "method": {"name": "r²SCAN", "program": "our DFT code", "known_error": "On magnetic metals in our tests, it missed measured formation enthalpies by 0.08 eV per atom and volumes by 2% on average. Its competing phases and elements may have used any of our builds. Put on one zero, their energies agreed within 0.13 meV per atom in nine of ten, but about one magnetic run in fifty ended in another state."}, "notes": ["A learned potential took the relaxation's first steps, and DFT finished it. No distortion of lower symmetry was looked for, except any that an order of spins or orbitals brings, so the crystal may be unstable against one.", "The values with spin–orbit coupling rest on a further run, with no atom moved and the spins started along c. All the others leave it out. In our tests on six compounds, our DFT code and VASP differed by 0.01 eV per atom on average in the coupling's effect on the formation energy.", "The hull is built from a list of measured and predicted phases of these elements, in the same method. Most of those were relaxed by a learned potential and then loosely by DFT, which in a few left the potential's cell as it was.", "In our tests the cohesive energies of 22 transition metals missed by 0.4 eV per atom on average, and a compound carries its elements' errors in proportion.", "The states at the Fermi level are averaged over about 0.1 eV.", "A label such as Fe1 counts that element's sites, in the structure's order.", "The formation energy is relative to antiferromagnetic δ-Mn (lower in r²SCAN than its usual form), ferromagnetic bcc Fe and fcc Pt.", "Our list of phases has no other structure of this formula, so none was compared.", "r²SCAN puts the magnetic metals Cr, Fe and Co too low in energy beside many of their compounds, so one that has been made can seem unstable, most of all where that element is among its competing phases. In our tests, the formation energies of CoSb, Co₂P, Zr₂Co, HfCo₂, FeGe, FeSi and Cr₃Si lay about 0.1 to 0.2 eV per atom above measured ones, but those of Pt's alloys with Cr or Fe (CrPt₃, FePt, FePt₃ and Fe₃Pt) lay about as far below.", "r²SCAN can give a metal moments that are too large, or that the real one lacks, and can choose the wrong order."], "values": {"formation_energy_eV_per_atom": -0.341, "energy_above_hull_meV_per_atom": 2, "cohesive_energy_eV_per_atom": 5.7, "band_gap_eV": 0.0, "states_at_fermi_level_per_eV_per_atom": 0.76, "unenhanced_sommerfeld_coefficient_mJ_per_K2_per_mol_of_atoms": 1.8, "density_g_per_cm3": 18.08, "volume_Å3_per_atom": 14.71, "magnetic_order": "antiferromagnetic", "kind_of_order_is_decided_in_this_method": true, "net_moment_μB_per_formula_unit": 0.0, "formation_energy_with_spin_orbit_eV_per_atom": -0.321, "band_gap_with_spin_orbit_eV": 0.0, "states_at_fermi_level_with_spin_orbit_per_eV_per_atom": 0.77, "dimensions_of_bonding": 3, "is_polar": false, "nearest_neighbours_Å": {"Fe–Pt": 2.72, "Pt–Pt": 2.73, "Mn–Pt": 2.76}, "neighbours": {"Mn": "12 Pt (4 at 2.76 and 8 at 2.77 Å) [cuboctahedron]", "Fe1 and Fe2": "12 Pt at 2.72 to 2.76 Å [cuboctahedron]", "Pt1": "4 Mn at 2.76 Å and 8 Pt at 2.77 Å [cuboctahedron]", "Pt2, Pt3, Pt4 and Pt6": "8 Pt at 2.73 to 2.76 Å and 4 Fe at 2.74 to 2.76 Å [cuboctahedron]", "Pt5": "2 Fe at 2.72 Å, 8 Pt (2 at 2.73, 4 at 2.76 and 2 at 2.77 Å) and 2 Mn at 2.77 Å [cuboctahedron]"}, "shortest_distances_of_other_pairs_Å": {"Fe–Fe": 3.85, "Mn–Fe": 3.86, "Mn–Mn": 3.91}, "lowest_mixture_of_other_formulas": [{"formula": "FePt3", "space_group": "Pm-3m", "share_of_atoms": 0.6, "formation_energy_eV_per_atom": -0.297, "structure_is_from": "the Materials Project"}, {"formula": "MnFePt6", "space_group": "P4/mmm", "share_of_atoms": 0.4, "formation_energy_eV_per_atom": -0.411, "structure_is_by_analogy": true}], "energy_above_that_mixture_meV_per_atom": 2}, "structure": {"cell": {"a": 3.908, "c": 19.269}, "sites": [["Mn", "1a", 0, 0, 0], ["Fe", "2g", 0, 0, 0.2004], ["Fe", "2g", 0, 0, 0.4002], ["Pt", "1c", 0.5, 0.5, 0], ["Pt", "2e", 0, 0.5, 0.5], ["Pt", "2h", 0.5, 0.5, 0.2013], ["Pt", "2h", 0.5, 0.5, 0.4004], ["Pt", "4i", 0, 0.5, 0.1022], ["Pt", "4i", 0, 0.5, 0.3008]], "relaxed_in": "r²SCAN", "before_relaxation": {"source": "a calculated one from the Alexandria database", "space_group": "P4/mmm", "cell": {"a": 3.917, "c": 19.623}, "sites": [["Mn", "1a", 0, 0, 0], ["Fe", "2g", 0, 0, 0.2], ["Fe", "2g", 0, 0, 0.4002], ["Pt", "1c", 0.5, 0.5, 0], ["Pt", "2e", 0, 0.5, 0.5], ["Pt", "2h", 0.5, 0.5, 0.2011], ["Pt", "2h", 0.5, 0.5, 0.4002], ["Pt", "4i", 0, 0.5, 0.1016], ["Pt", "4i", 0, 0.5, 0.3006]]}}, "run_times": {"relaxation_and_ground_state": ["The learned potential PET-OMat, first guess at the structure, which DFT may not use (20 atoms): 9 s on 4 vCPUs (AMD EPYC).", "Our DFT code, r²SCAN single point (20 atoms, 32 k-points, spin-polarised): 25 s on 4 vCPUs (Intel Xeon).", "Our DFT code, r²SCAN single point, 33 runs (spin-polarised): from 8 s (20 atoms, 144 k-points, light settings) to 2.5 min (40 atoms, 392 k-points) on 16 vCPUs, summing to 25 min.", "Our DFT code, r²SCAN relaxation, 5 runs (spin-polarised): from 39 s (20 atoms, 128 k-points, 5 steps) to 2.1 min (20 atoms, 784 k-points, 4 steps) on 16 vCPUs, summing to 7.2 min.", "Our DFT code, r²SCAN single point with band energies (40 atoms, 392 k-points, bands at 77 k-points, spin-polarised): 3.9 min on 16 vCPUs (Intel Xeon).", "Our DFT code, r²SCAN single point with density of states (40 atoms, 64 k-points, 512-point k-mesh for the density of states, spin-polarised): 5.0 min on 16 vCPUs (Intel Xeon).", "Our DFT code, r²SCAN+SOC single point with density of states (40 atoms, 64 k-points, 512-point k-mesh for the density of states): 10 min on 16 vCPUs (Intel Xeon).", "Together these used 14 vCPU-hours."]}}